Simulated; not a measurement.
{"reaction": "Si(NH2)3(NMe2) → Si(NH2)2(NMe2) + NH2", "what": "Loss of NH2 from triamino(dimethylamino)silane as a radical, in the gas", "ligands": {"NH2": "amido", "NMe2": "dimethylamido"}, "about": "Each species is calculated as one uncharged molecule in vacuum, in its lowest form found, whatever its form in a real solid, liquid or vapour. Molecules are chosen to fill series, and some have never been made.", "series": ["Loss of NH2 from M(NH2)3(NMe2) as a radical, in the gas", "Loss of X from Si(NMe2)X3 as a radical, in the gas", "Loss of NH2 from Si(NH2)3Z as a radical, in the gas", "Loss of NH2 from Si(NH2)ₙ(NMe2)₄₋ₙ as a radical, in the gas"], "method": {"program": "The DFT code, in Gaussian basis sets, with all electrons and scalar relativity (X2C).", "structures": "Shapes, conformers and spins were searched with the learned potential OrbMol-v2. The lowest few of each spin were then relaxed in PBE0-D3(BJ), which also gave the harmonic vibrations. That used x2c-TZVPPall on C and H, and the energies' basis on other atoms.", "energies": "Single points on those structures, each with a search for lower electronic states, in x2c-TZVPPall (quadruple zeta from K on) with added diffuse functions, and with no counterpoise correction. Open shells are unrestricted, and so is a singlet where that lowers it. Each species has the spin that is lowest in ωB97M-V, which is the main method. ωB97M(2) is a double hybrid.", "CCSD(T)": "On restricted Hartree–Fock orbitals, in x2c-TZVPPall, plus MP2's change on going to x2c-QZVPPall with added diffuse functions. Hf to Hg instead have cc-pwCVTZ-PP and cc-pwCVQZ-PP, with core potentials. The valence is correlated, with any shells just under it, and the rest is frozen. It isn't extrapolated to a complete basis.", "thermal_terms": "An ideal gas at 1 bar, of rigid rotors with PBE0-D3(BJ)'s unscaled harmonic vibrations. The entropy of modes under about 100 cm⁻¹ is damped by Grimme's formula. Only one conformer counts, so entropies and free energies of floppy molecules are rough. All the methods share these terms, and the spin–orbit shift.", "charges_and_bond_orders": "Intrinsic charges and spin populations come from the DFT code's own form of intrinsic atomic orbitals, and bond orders are Wiberg–Mayer indices in similar orbitals.", "spin_orbit_coupling": "Only degenerate radicals' first-order lowering is counted, from their PBE0 orbitals, or for a free atom from the DFT code's built-in PBE atom."}, "check_against_measurements": "This reaction counts as unchecked, as the check had too few cases like it. On 36 measured main-group bond enthalpies (nearly all to H, halogens or alkyls, and none of them to Ga or In), ωB97M-V is off by a mean of 10 kJ/mol (3.1%), and passes the marks that were set beforehand.", "check_of_the_search": "Of 139 random reactions that were searched again, with 2.5 times the effort and other random starts, 0 of 263 species and 2 of 32 saddles came out over 4 kJ/mol lower. The largest fall in a barrier was 41 kJ/mol (13%). The reaction enthalpies moved by a mean of 0.1 kJ/mol (0.04%). That leaves out 1 whose repeat hadn't ended.", "products_less_reactants": {"enthalpy_at_298_K_kJ_per_mol": {"ωB97M-V": 478.1, "PBE0-D3(BJ)": 450.2, "r²SCAN-D4": 439.3, "ωB97M(2)": 477.3, "CCSD(T)": 470.8}, "agreement": "The 5 values agree on its sign. They span 39 kJ/mol, or 8% of ωB97M-V's.", "its_parts_kJ_per_mol": {"ωB97M-V electronic energy": 495.6, "spin–orbit shift": 0.0, "PBE0-D3(BJ) zero-point energy": -24.3, "heating to 298 K": 6.8}, "PBE0-D3(BJ)_entropy_at_298_K_J_per_mol_K": 188, "ωB97M-V_Gibbs_energy_at_1_bar_kJ_per_mol": {"298 K": 422, "500 K": 384, "700 K": 348}, "D3(BJ)_dispersion's_part_of_PBE0's_value_kJ_per_mol": 7.2}, "the_broken_bond_in_PBE0-D3(BJ)": {"ligand": "NH2", "distances_Å": {"Si–N": 1.721}, "bond_order": 0.83, "relaxed_force_constant_N_per_m": 387, "ligand's_intrinsic_charge_e": -0.39, "ligand's_Bader_charge_e": -0.79, "electronic_energy_to_part_the_unrelaxed_fragments_kJ_per_mol": 477, "their_relaxation_afterwards_kJ_per_mol": {"the rest": -6, "the ligand": -4}}, "ceilings_on_the_rate": {"method": "A rough ceiling, as no path was searched: the equilibrium constant, times the rate at which the two products would rejoin if every collision of hard spheres 5 Å across did so, and at most kT/h. A barrier to rejoining, a change of spin or the need to line up makes the real rate lower, perhaps by powers of ten. It's the forward rate alone, in the high-pressure limit, so a small molecule at a reactor's pressure can be far slower, and a surface far faster. The rates aren't checked against measurements, and an error of 10 kJ/mol changes one 8-fold at 300 °C. The methods share their entropies, whose error can be tenfold too, and isn't in the spread.", "200 °C": {"log10_of_the_rate_per_s": {"ωB97M-V": -33.0, "PBE0-D3(BJ)": -29.9, "r²SCAN-D4": -28.7, "ωB97M(2)": -32.9, "CCSD(T)": -32.2}, "spread_across_methods_in_powers_of_ten": 4.3, "in_ωB97M-V": {"set_by": "the products' parting", "ΔH_kJ_per_mol": 478, "log10_of_the_prefactor_of_exp(−ΔH/RT)_per_s": 19.8}}, "300 °C": {"log10_of_the_rate_per_s": {"ωB97M-V": -23.8, "PBE0-D3(BJ)": -21.3, "r²SCAN-D4": -20.3, "ωB97M(2)": -23.8, "CCSD(T)": -23.2}, "spread_across_methods_in_powers_of_ten": 3.5, "in_ωB97M-V": {"set_by": "the products' parting", "ΔH_kJ_per_mol": 477, "log10_of_the_prefactor_of_exp(−ΔH/RT)_per_s": 19.7}}, "400 °C": {"log10_of_the_rate_per_s": {"ωB97M-V": -17.4, "PBE0-D3(BJ)": -15.3, "r²SCAN-D4": -14.4, "ωB97M(2)": -17.4, "CCSD(T)": -16.9}, "spread_across_methods_in_powers_of_ten": 3.0, "in_ωB97M-V": {"set_by": "the products' parting", "ΔH_kJ_per_mol": 476, "log10_of_the_prefactor_of_exp(−ΔH/RT)_per_s": 19.6}}}, "species": [{"species": "Si(NH2)3(NMe2)", "name": "triamino(dimethylamino)silane", "formula": "C2H12N4Si", "spin": "singlet", "starts_relaxed": {"by the learned potential": 32, "by DFT, until clearly higher": 2}, "in_PBE0-D3(BJ)": {"bonds_to_the_centre": [{"ligand": "NH2", "count": 3, "distances_Å": {"Si–N": 1.721}, "bond_order": 0.83, "relaxed_force_constant_N_per_m": 387, "ligand's_intrinsic_charge_e": -0.39}, {"ligand": "NMe2", "count": 1, "distances_Å": {"Si–N": 1.72}, "bond_order": 0.82, "relaxed_force_constant_N_per_m": 413, "ligand's_intrinsic_charge_e": -0.38}], "angles_degrees": {"N–Si–N": [102, 104, 122, 123]}, "centre's_charge_e": {"intrinsic": 1.53, "Bader": 3.16}, "dipole_moment_D": 0.6, "highest_filled_level_eV": -5.98, "orbital_gap_eV": 5.68, "zero_point_energy_kJ_per_mol": 428.6, "entropy_at_298_K_J_per_mol_K": 406, "strongest_harmonic_infrared_bands_[cm⁻¹,km/mol]": [[422, 259], [927, 350], [1035, 173], [1575, 213], [2975, 206]], "atoms_Å": "Si 0.000 0.000 0.000; N 1.522 -0.747 0.293; H 1.679 -1.221 1.166; H 1.995 -1.217 -0.461; N -0.297 0.827 1.478; H -1.167 1.313 1.616; H 0.465 1.325 1.908; N 0.274 0.832 -1.480; H -0.482 1.319 -1.930; H 1.141 1.330 -1.595; C -1.732 -1.510 -1.555; N -1.436 -0.905 -0.279; C -2.185 -1.515 0.793; H -1.124 -1.067 -2.342; H -2.789 -1.372 -1.817; H -1.541 -2.594 -1.547; H -2.004 -2.598 0.853; H -3.264 -1.377 0.644; H -1.914 -1.075 1.751"}}, {"species": "Si(NH2)2(NMe2)", "name": "diamido(dimethylamido)silicon", "formula": "C2H10N3Si", "spin": "doublet", "⟨S²⟩_in_ωB97M-V": 0.752, "starts_relaxed": {"by the learned potential": 32, "by DFT, until clearly higher": 2}, "in_PBE0-D3(BJ)": {"bonds_to_the_centre": [{"ligand": "NH2", "count": 2, "distances_Å": {"Si–N": 1.726}, "bond_order": 0.93, "relaxed_force_constant_N_per_m": 329, "ligand's_intrinsic_charge_e": -0.36}, {"ligand": "NMe2", "count": 1, "distances_Å": {"Si–N": 1.727}, "bond_order": 0.9, "relaxed_force_constant_N_per_m": 375, "ligand's_intrinsic_charge_e": -0.34}], "angles_degrees": {"N–Si–N": [107, 109]}, "centre's_charge_e": {"intrinsic": 1.06, "Bader": 2.31}, "centre's_intrinsic_spin_population": 0.68, "dipole_moment_D": 0.48, "highest_filled_level_eV": -4.57, "orbital_gap_eV": 3.3, "zero_point_energy_kJ_per_mol": 353.9, "entropy_at_298_K_J_per_mol_K": 399, "strongest_harmonic_infrared_bands_[cm⁻¹,km/mol]": [[413, 116], [876, 111], [1022, 145], [1567, 118], [2985, 210]], "atoms_Å": "Si 0.000 0.000 0.000; N -0.369 0.922 -1.412; H -0.384 1.927 -1.375; H -1.050 0.569 -2.066; N 1.667 -0.450 -0.046; H 2.224 -0.056 -0.789; H 2.196 -0.512 0.808; C -0.474 -2.751 0.212; N -0.971 -1.427 -0.064; C -2.405 -1.322 0.049; H -0.908 -3.474 -0.490; H 0.609 -2.774 0.098; H -0.729 -3.086 1.227; H -2.902 -1.959 -0.693; H -2.730 -0.293 -0.119; H -2.765 -1.628 1.041"}}, {"species": "NH2", "name": "aminyl radical", "formula": "H2N", "smiles": "[NH2]", "spin": "doublet", "⟨S²⟩_in_ωB97M-V": 0.753}], "run_times": ["search over shapes, conformers and spins, with the learned potential OrbMol-v2, 3 runs (3 to 19 atoms): 13 to 81 s each on 4 vCPUs (AMD EPYC).", "PBE0-D3(BJ) relaxations and vibrations, in the DFT code, 2 runs (16 to 19 atoms): 94 to 150 s each on 8 vCPUs (AMD EPYC).", "single points in four functionals, with PBE0's charges and bond orders, in the DFT code, 2 runs (16 to 19 atoms): 52 to 86 s each on 8 vCPUs (AMD EPYC).", "PBE0-D3(BJ) relaxations and vibrations, in the DFT code (3 atoms): 11 s on 4 vCPUs (AMD EPYC).", "single points in four functionals, with PBE0's charges and bond orders, in the DFT code (3 atoms): 13 s on 4 vCPUs (AMD EPYC).", "CCSD(T) in a triple-zeta basis, and MP2 in a quadruple-zeta one, in the DFT code, 2 runs (16 to 19 atoms): 224 to 455 s each on 16 vCPUs (AMD EPYC).", "CCSD(T) in a triple-zeta basis, and MP2 in a quadruple-zeta one, in the DFT code (3 atoms): 6 s on 4 vCPUs (AMD EPYC).", "PBE0-D3(BJ) single points of the two unrelaxed fragments, in the DFT code (16 atoms): 6 s on 4 vCPUs (AMD EPYC)."]}